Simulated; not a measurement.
{"formula": "Sr2PtGe3", "space_group": "Fmmm", "property": "orbital make-up of the electronic states", "method": {"name": "r²SCAN, with Löwdin's projections of the states", "program": "our DFT code", "known_error": "In our tests on 61 crystals, our DFT code and VASP agreed within 0.05 eV on a centre and 1 point on a share nine times in ten, but another choice of orbitals often changes a share by 10 to 60% of itself, and typically moves a centre by 0.1 eV, or by 0.3 for an early metal's d and 0.7 for a metal's p."}, "notes": ["Our DFT code projects the states on free atoms' orbitals, made orthogonal by Löwdin's method, and our own script averages over energy, so counts and shares are approximate.", "A shell's centre is the mean energy of the middle 80% of its filled states, over all its element's atoms, and its marks are the means around their 10% and 90% points. Its count includes its share of the bonds, so a formally empty shell has one too.", "Energies are from the Fermi level, and states are counted down to −12 eV, or −17 for Ge 4s and Ge 4p. A shell may have gaps between its marks, so its centre is a mean and needn't be a level. Weight in a distant band can pull a mark far out, and the centre too.", "Densities of states are of both spins, and are converged to about 5%, except beside narrow peaks and in dips. Those at the Fermi level are averaged over about 0.1 eV, so beside a steep edge they take in its tail.", "The rest of the states lies in shells that aren't named, such as most elements' outer s, or in no orbital, as between the atoms. Most metals' empty p shells aren't projected on, so their neighbours' counts and shares take in part of that weight.", "The empty d shell of Sr is projected on for the shares, and not for the counts.", "The d shell of Sr is wide enough to take in part of the neighbours' states, so its weight at the Fermi level can be too high.", "These states are calculated without spin–orbit coupling, which would split Pt 5d."], "values": {"filled_shells": {"Pt 5d": {"electrons_per_atom": 9.2, "centre_eV": -3.22, "lower_mark_eV": -4.7, "upper_mark_eV": -1.6}, "Ge 4s": {"electrons_per_atom": 1.5, "centre_eV": -8.62, "lower_mark_eV": -10.8, "upper_mark_eV": -3.2}, "Ge 4p": {"electrons_per_atom": 3.2, "centre_eV": -2.74, "lower_mark_eV": -6.7, "upper_mark_eV": -0.6}}, "states_at_the_fermi_level_per_eV_per_atom": 0.33, "mean_states_per_eV_per_atom_in_ranges_from_the_fermi_level": {"−1.5 to 0 eV": 0.53, "−0.3 to 0 eV": 0.41, "0 to 0.3 eV": 0.34, "0 to 1.5 eV": 0.28}, "shares_at_the_fermi_level_percent": {"Ge 4p": 50, "Sr 4d": 29, "Pt 5d": 13, "Ge 4s": 2, "the rest": 7}, "states_at_the_fermi_level_per_eV_per_atom_of_its_element": {"Sr 4d": 0.29, "Pt 5d": 0.26, "Ge 4s": 0.011, "Ge 4p": 0.33}}, "structure": {"cell": {"a": 8.559, "b": 9.272, "c": 14.833}, "sites": [["Sr", "8f", 0.25, 0.25, 0.25], ["Sr", "8h", 0, 0.2458, 0], ["Pt", "8i", 0, 0, 0.167], ["Ge", "8i", 0, 0, 0.3313], ["Ge", "16n", 0.2474, 0, 0.0846]], "relaxed_in": "r²SCAN", "starting_structure": "a calculated one from the Alexandria database"}, "ground_state": {"method": "r²SCAN", "program": "our DFT code", "energy_above_hull_meV_per_atom": 0, "magnetic_order": "none"}, "notes_on_the_results": {"notes": ["Within 1.5 eV of the Fermi level the density of states, per eV and atom and averaged over about 0.1 eV, is highest (0.91) at −1.20 eV. It stays above half of that from −2.12 to −0.98 eV, which reaches beyond those 1.5 eV. Within 1.5 eV of the Fermi level it is lowest (0.13) at +0.70 eV."]}, "run_times": {"this_property": ["Our DFT code, r²SCAN single point with density of states, 2 runs (12 atoms, 6×6×6 k-mesh, 12×12×12 k-mesh for the density of states): 49 to 52 s each on 16 vCPUs (AMD EPYC).", "Of these, the runs added for the analysis of the shells (methods run: r²SCAN) used 14 vCPU-minutes.", "Of these, the runs added for the analysis of the Fermi level (methods run: r²SCAN) used 13 vCPU-minutes.", "A calculation may also rest on runs that weren't added for it."]}}